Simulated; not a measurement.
{"formula": "Mn3GeC", "space_group": "I4/mcm", "property": "vacancy", "of": {"defect": "Ge vacancy", "charge": 0}, "method": {"name": "r²SCAN supercell, relaxed in a fixed cell", "program": "dft", "known_error": "In 25 pure metals the vacancy's energy was 0.3 eV from the measured one on average and up to 1.1 eV off; no alloy or metallic compound was checked, and of magnetic compounds only two oxides, whose O vacancies were 0.3 and 0.9 eV too high."}, "notes": ["It is in a ferrimagnetic supercell of 60 atoms that repeats every 9.3 Å.", "In the compound the chemical potential of Ge is at most its element's, and wherever it is lower, the vacancy costs less by as much.", "The remaining notes are on the crystal's structure and ground state.", "A real form can lie above another if it is made at high pressure or temperature. DFT can also misrank two forms, as r²SCAN puts rutile above anatase, and hcp Co above bcc.", "r²SCAN can give a metal moments that are too large, or that the real one lacks, and can choose the wrong order."], "values": {"formation_energy_with_its_atom_put_in_its_element_eV": 1.92, "the_same_with_no_atom_moved_eV": 2.08, "element_as": "Ge (space group Fd-3m)", "change_of_net_moment_muB": 1.4}, "structure": {"cell": {"a": 5.28, "c": 8.343}, "sites": [["Mn", "4a", 0, 0, 0.25], ["Mn", "8h", 0.1727, 0.6727, 0], ["Ge", "4b", 0, 0.5, 0.25], ["C", "4c", 0, 0, 0]], "relaxed_in": "r²SCAN", "starting_structure": "a measured one from the Crystallography Open Database"}, "ground_state": {"method": "r²SCAN", "program": "dft", "energy_above_hull_meV_per_atom": 27, "magnetic_order": "ferrimagnetic"}, "notes_on_the_results": {"notes": ["Relaxing moves the nearest atoms: 8 Mn by under 0.01 Å on average.", "A learned potential (PET-OMat) gave DFT its first guess, and found no other low minimum by pushing the atoms around this vacancy.", "The remaining notes are on the crystal's structure and ground state.", "The crystal lies 27 meV per atom above another structure of this formula, one built by analogy with a form of V₃GeC, in space group Cmcm."]}, "run_times": {"this_property": ["The learned potential PET-OMat, relaxations of a supercell with a vacancy (59 atoms, 1 defect position): 36 s on 16 vCPUs (Intel Xeon).", "r²SCAN relaxation in a fixed cell, 2 runs (3×3×3 k-mesh, spin-polarised): 2.3 min (60 atoms, 4 steps) and 3.1 min (59 atoms, 5 steps) on 16 vCPUs (AMD EPYC).", "r²SCAN single point, 3 runs (spin-polarised): from 93 s (10 atoms, 1,440 k-points) to 13 min (59 atoms, 240 k-points) on 16 vCPUs (AMD EPYC), summing to 16 min.", "r²SCAN single point (10 atoms, 162 k-points, spin-polarised): 31 s on 4 vCPUs (AMD EPYC).", "Together these used 5.9 vCPU-hours.", "Its runs, timed or not, include those on the perfect crystal, but not any shared ones behind its element's energy."]}}